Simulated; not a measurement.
{"material": "amorphous B₀.₈Ta₀.₂O₁.₇ on Ga₂AsP", "family": "amorphous insulators on silicon, germanium and other cubic channels", "design": {"channel": "Ga2AsP", "host": "B", "guest": "Ta", "share": 0.2, "nitrogen": 0}, "what": "one periodic stack of amorphous B₀.₈Ta₀.₂O₁.₇ and Ga₂AsP(001), with two interfaces", "formula": "Ga48Ta11As20B43O104P20", "method": "A stack is periodic, with two abrupt interfaces on Ga₂AsP(001), and has no native oxide, interlayer, hydrogen or fixed charge. Both of the channel's faces end in Ga. The insulator has just enough extra anions to take the electrons of the faces' cut bonds. The channel is an unstrained, ordered cell of eight atoms, and not a random alloy. The insulator was melted and quenched between the faces by the learned potential PET-MAD, with every mass set to 25 u, under restraints that keep the channel whole, its back bonds free of anions, the anions apart and the film unpolarised. Then r²SCAN relaxed it for up to about eight steps at one k-point, with the channel's inner planes held, and lined up the two sides by the potentials at their atoms. The insulator's edges are medians over 6 cells of the glass alone, which PET-MAD quenched and r²SCAN relaxed. They are from PBE0 with 1/ε∞ of exact exchange, in one snapshot of PET-MAD's zero-point and 300 K vibrations. The channel's edges are HSE06's at r²SCAN's lattice, with the valence edge raised as spin–orbit coupling raises r²SCAN's. The code is our DFT code, but for the channel's lattice and spin–orbit shift and the glass's ε∞, which are VASP's.", "check_against_measurements": {"summary": "This method failed its check, against internal photoemission from one group on 12 channels and photoemission from seven groups on silicon. Between channels, a change in the insulator's conduction edge over the channel's valence edge was 0.68 eV off (root mean square), where 0.5 was allowed and predicting no change gives 0.70. A change of insulator was 0.69 eV off for electrons, against 0.64, and 0.87 for holes, against 0.92. Without silica, both were about twice as far off as predicting no change. Against internal photoemission, the conduction edges of insulators other than silica lay 0.5 eV too low on silicon, on average, and 0.5 eV too high on germanium. Barriers for holes were 0.7 eV too high on average, and Al₂O₃'s and HfO₂'s on silicon 0.9 to 2.3 eV too high. Nine of the alloy channels weren't compared, SiGe among them. The channel's gap, which the barrier for electrons subtracts, is unchecked, as are the density, the permittivity and the bonds.", "properties": {}}, "caveats": ["The potential feels no long-range field, and it sets where the ions near the interface end up, and so the interface's dipole. Melting eight pairs again in r²SCAN moved their mean barriers by up to 0.7 eV, and the standard errors leave that out.", "A stack has a gap if r²SCAN gives it over 0.3 eV at its one k-point. The others are averaged in, and the mean is unsound if they are the majority.", "By our own rule, a cell is partly crystallised if its cations' strongest Bragg peak is over half a perfect crystal's. Glassy ones have 0.15 to 0.4 of it, and some lie between.", "The hybrid's gaps of these glasses can miss those of real films by about 2 eV either way. Silica's is 9.9 eV against a measured 8.9 (Afanas'ev and Stesmans, 2000)."], "this_stack": {"electron_barrier_ev": 1.156, "hole_barrier_ev": 4.556, "r2scan_gap_at_one_k_point_ev": 1.747}, "mean_of_all_stacks": {"electron_barrier_ev": 1.76, "hole_barrier_ev": 3.953, "percent_with_a_gap": 100.0}, "partly_crystallised": false, "strongest_bragg_peak_of_the_cations": 0.193, "mean_atom_of_the_channel_faces": {"bonds_to_insulator_anions": 2.125, "bonds_to_insulator_cations": 0.0, "bonds_along_the_face": 0.0, "share_with_under_four_bonds": 0.0}, "largest_force_left_ev_angstrom": 0.156, "quench_ps": 14.1, "structure_from_learned_potential": {"lattice_angstrom": [[11.115, 0.0, 0.0], [0.0, 11.115, 0.0], [0.0, 0.0, 35.56]], "sites_fractional": [["Ga", 0.0115, 0.9831, 0.3951], ["Ga", 0.2432, 0.2383, 0.3948], ["Ga", 0.9813, 0.4784, 0.3978], ["Ga", 0.2573, 0.7568, 0.3815], ["Ga", 0.4541, 0.9695, 0.3977], ["Ga", 0.7551, 0.2581, 0.3886], ["Ga", 0.521, 0.505, 0.3871], ["Ga", 0.7473, 0.7669, 0.3793], ["P", 0.119, 0.3703, 0.3569], ["As", 0.3776, 0.1251, 0.354], ["P", 0.1234, 0.8789, 0.3485], ["As", 0.3828, 0.618, 0.3488], ["P", 0.6307, 0.3725, 0.3483], ["As", 0.8843, 0.1208, 0.3557], ["P", 0.6087, 0.8888, 0.3521], ["As", 0.8822, 0.6204, 0.3524], ["Ga", 0.0052, 0.2487, 0.3142], ["Ga", 0.2481, 0.0059, 0.3129], ["Ga", 0.0054, 0.7495, 0.3123], ["Ga", 0.2421, 0.4954, 0.3143], ["Ga", 0.5038, 0.2474, 0.3127], ["Ga", 0.7457, 0.0042, 0.3143], ["Ga", 0.5055, 0.7508, 0.3118], ["Ga", 0.7489, 0.5022, 0.3119], ["P", 0.125, 0.125, 0.2735], ["As", 0.375, 0.375, 0.2735], ["P", 0.125, 0.625, 0.2735], ["As", 0.375, 0.875, 0.2735], ["P", 0.625, 0.125, 0.2735], ["As", 0.875, 0.375, 0.2735], ["P", 0.625, 0.625, 0.2735], ["As", 0.875, 0.875, 0.2735], ["Ga", 0.0044, 0.0, 0.2344], ["Ga", 0.2456, 0.25, 0.2344], ["Ga", 0.0044, 0.5, 0.2344], ["Ga", 0.2456, 0.75, 0.2344], ["Ga", 0.5044, 0.0, 0.2344], ["Ga", 0.7456, 0.25, 0.2344], ["Ga", 0.5044, 0.5, 0.2344], ["Ga", 0.7456, 0.75, 0.2344], ["P", 0.125, 0.375, 0.1954], ["As", 0.375, 0.125, 0.1954], ["P", 0.125, 0.875, 0.1954], ["As", 0.375, 0.625, 0.1954], ["P", 0.625, 0.375, 0.1954], ["As", 0.875, 0.125, 0.1954], ["P", 0.625, 0.875, 0.1954], ["As", 0.875, 0.625, 0.1954], ["Ga", 0.0044, 0.25, 0.1563], ["Ga", 0.2456, 0.0, 0.1563], ["Ga", 0.0044, 0.75, 0.1563], ["Ga", 0.2456, 0.5, 0.1563], ["Ga", 0.5044, 0.25, 0.1563], ["Ga", 0.7456, 0.0, 0.1563], ["Ga", 0.5044, 0.75, 0.1563], ["Ga", 0.7456, 0.5, 0.1563], ["P", 0.125, 0.125, 0.1172], ["As", 0.375, 0.375, 0.1172], ["P", 0.125, 0.625, 0.1172], ["As", 0.375, 0.875, 0.1172], ["P", 0.625, 0.125, 0.1172], ["As", 0.875, 0.375, 0.1172], ["P", 0.625, 0.625, 0.1172], ["As", 0.875, 0.875, 0.1172], ["Ga", 0.0097, 0.995, 0.0778], ["Ga", 0.2495, 0.2447, 0.0797], ["Ga", 0.0114, 0.4983, 0.0792], ["Ga", 0.2452, 0.7451, 0.0759], ["Ga", 0.5086, 0.0021, 0.0765], ["Ga", 0.7475, 0.2436, 0.0788], ["Ga", 0.5003, 0.5065, 0.0786], ["Ga", 0.7418, 0.7539, 0.0783], ["P", 0.1401, 0.3746, 0.0417], ["As", 0.3732, 0.1249, 0.0389], ["P", 0.1277, 0.8735, 0.0366], ["As", 0.3777, 0.6234, 0.0346], ["P", 0.6263, 0.3789, 0.0443], ["As", 0.8769, 0.1143, 0.0392], ["P", 0.6305, 0.8785, 0.0359], ["As", 0.8785, 0.6276, 0.0439], ["Ga", 0.0, 0.2612, 0.0087], ["Ga", 0.2676, 0.9826, 0.9967], ["Ga", 0.9956, 0.7498, 0.0014], ["Ga", 0.2759, 0.4709, 0.9958], ["Ga", 0.4976, 0.2683, 0.0066], ["Ga", 0.7796, 0.971, 0.9953], ["Ga", 0.4852, 0.7781, 0.9969], ["Ga", 0.762, 0.4884, 0.0083], ["O", 0.3462, 0.8553, 0.4089], ["O", 0.198, 0.1379, 0.6803], ["O", 0.9857, 0.3142, 0.6689], ["O", 0.6039, 0.1883, 0.9773], ["Ta", 0.4932, 0.2147, 0.6285], ["B", 0.0261, 0.8754, 0.4796], ["O", 0.3142, 0.2985, 0.4361], ["O", 0.8776, 0.8421, 0.9741], ["O", 0.3735, 0.5873, 0.5297], ["O", 0.0374, 0.1174, 0.8225], ["O", 0.6661, 0.1897, 0.4256], ["O", 0.23, 0.9841, 0.6325], ["Ta", 0.1444, 0.6243, 0.6276], ["Ta", 0.9558, 0.5984, 0.8268], ["O", 0.4116, 0.3705, 0.9722], ["O", 0.8355, 0.3868, 0.4164], ["B", 0.4302, 0.3306, 0.4429], ["O", 0.8986, 0.259, 0.8454], ["O", 0.4804, 0.4346, 0.43], ["O", 0.8065, 0.9956, 0.6234], ["O", 0.2434, 0.3711, 0.5672], ["O", 0.1592, 0.6543, 0.4071], ["Ta", 0.3792, 0.3628, 0.815], ["O", 0.0483, 0.2292, 0.9617], ["B", 0.3904, 0.6521, 0.4966], ["O", 0.1042, 0.5904, 0.8546], ["O", 0.9196, 0.9768, 0.7901], ["O", 0.0438, 0.6493, 0.9648], ["O", 0.531, 0.8483, 0.552], ["B", 0.75, 0.8974, 0.6928], ["O", 0.503, 0.4357, 0.8429], ["O", 0.1721, 0.4803, 0.957], ["O", 0.6368, 0.6165, 0.4048], ["O", 0.8918, 0.7867, 0.5427], ["O", 0.3224, 0.6229, 0.4661], ["B", 0.1288, 0.2989, 0.773], ["B", 0.5122, 0.9129, 0.5839], ["O", 0.7312, 0.3695, 0.867], ["O", 0.9121, 0.4689, 0.8574], ["O", 0.9125, 0.1443, 0.7488], ["O", 0.8775, 0.4138, 0.7416], ["O", 0.1198, 0.305, 0.6178], ["B", 0.4705, 0.8503, 0.5182], ["B", 0.0708, 0.367, 0.6466], ["B", 0.4375, 0.3631, 0.9326], ["O", 0.9692, 0.467, 0.9369], ["O", 0.8219, 0.3034, 0.9327], ["B", 0.8964, 0.3827, 0.9516], ["B", 0.0955, 0.675, 0.7585], ["O", 0.0386, 0.0178, 0.657], ["O", 0.1733, 0.644, 0.73], ["O", 0.0772, 0.5802, 0.5824], ["O", 0.3441, 0.3595, 0.6963], ["Ta", 0.1496, 0.6214, 0.459], ["O", 0.6417, 0.1438, 0.8852], ["O", 0.4665, 0.7479, 0.4964], ["O", 0.5692, 0.1443, 0.7084], ["O", 0.8772, 0.8745, 0.4054], ["O", 0.2764, 0.6859, 0.6749], ["B", 0.4865, 0.065, 0.7201], ["B", 0.6753, 0.6579, 0.9528], ["O", 0.3494, 0.4023, 0.909], ["O", 0.4774, 0.0115, 0.4464], ["B", 0.9238, 0.8446, 0.8701], ["O", 0.7457, 0.7536, 0.4363], ["Ta", 0.9412, 0.8953, 0.6352], ["O", 0.8826, 0.3777, 0.9915], ["O", 0.0307, 0.5059, 0.4453], ["O", 0.6347, 0.2662, 0.8061], ["B", 0.096, 0.8781, 0.7364], ["B", 0.6884, 0.0243, 0.623], ["O", 0.4786, 0.3612, 0.7707], ["B", 0.9596, 0.0364, 0.7583], ["O", 0.7151, 0.5477, 0.9639], ["O", 0.7537, 0.7285, 0.931], ["O", 0.7608, 0.227, 0.6953], ["O", 0.054, 0.9926, 0.7375], ["O", 0.5189, 0.3645, 0.6569], ["O", 0.1494, 0.1078, 0.4137], ["O", 0.2205, 0.2406, 0.9229], ["O", 0.8293, 0.745, 0.6095], ["O", 0.0521, 0.319, 0.802], ["O", 0.3781, 0.1171, 0.7336], ["O", 0.4155, 0.2273, 0.8429], ["Ta", 0.6955, 0.1885, 0.934], ["O", 0.999, 0.9154, 0.5832], ["B", 0.3518, 0.99, 0.6258], ["B", 0.8525, 0.7575, 0.5755], ["B", 0.6238, 0.2625, 0.4533], ["O", 0.5432, 0.3208, 0.9177], ["O", 0.107, 0.483, 0.6555], ["B", 0.1746, 0.4902, 0.8559], ["O", 0.6511, 0.1187, 0.647], ["O", 0.1445, 0.5407, 0.5104], ["O", 0.7667, 0.0462, 0.9492], ["O", 0.4148, 0.9529, 0.5072], ["O", 0.1796, 0.8482, 0.7092], ["B", 0.3981, 0.6569, 0.6852], ["Ta", 0.2671, 0.2302, 0.7179], ["O", 0.4565, 0.7466, 0.7027], ["O", 0.0682, 0.9626, 0.4487], ["O", 0.0596, 0.7614, 0.6424], ["O", 0.9548, 0.9543, 0.8562], ["B", 0.2091, 0.7302, 0.7053], ["O", 0.3965, 0.9187, 0.5978], ["B", 0.5999, 0.3484, 0.7788], ["O", 0.4926, 0.9431, 0.7222], ["B", 0.7684, 0.4256, 0.4476], ["O", 0.2678, 0.0306, 0.467], ["O", 0.8268, 0.5446, 0.7926], ["Ta", 0.9056, 0.2741, 0.7139], ["O", 0.6526, 0.8206, 0.6957], ["O", 0.0972, 0.7666, 0.4772], ["B", 0.5369, 0.8403, 0.7063], ["O", 0.565, 0.7006, 0.9601], ["O", 0.4221, 0.064, 0.6464], ["Ta", 0.2314, 0.533, 0.5537], ["B", 0.4377, 0.4238, 0.6773], ["B", 0.8485, 0.8281, 0.4401], ["O", 0.906, 0.7464, 0.8466], ["O", 0.7434, 0.0159, 0.701], ["B", 0.8477, 0.3662, 0.8566], ["B", 0.7937, 0.4632, 0.7665], ["B", 0.8487, 0.7996, 0.9367], ["O", 0.3761, 0.8798, 0.9789], ["O", 0.4412, 0.5455, 0.6811], ["B", 0.9677, 0.0134, 0.8234], ["O", 0.0587, 0.7932, 0.7616], ["O", 0.6997, 0.3511, 0.4683], ["O", 0.5496, 0.2176, 0.5834], ["O", 0.6098, 0.959, 0.6024], ["O", 0.1936, 0.0719, 0.9618], ["B", 0.682, 0.1214, 0.6893], ["O", 0.8577, 0.8503, 0.681], ["O", 0.3279, 0.266, 0.6186], ["B", 0.9961, 0.2326, 0.824], ["O", 0.7658, 0.5478, 0.456], ["O", 0.1566, 0.4007, 0.8819], ["O", 0.5058, 0.2584, 0.4644], ["B", 0.233, 0.312, 0.6012], ["O", 0.0973, 0.2824, 0.7356], ["B", 0.3884, 0.9971, 0.4717], ["B", 0.7119, 0.6312, 0.4346], ["B", 0.2362, 0.3501, 0.9067], ["O", 0.2903, 0.6164, 0.6017], ["Ta", 0.5859, 0.2865, 0.858], ["B", 0.0621, 0.5345, 0.9536], ["B", 0.1528, 0.1785, 0.9491], ["B", 0.9817, 0.8837, 0.5467], ["O", 0.2522, 0.2859, 0.7756], ["O", 0.0559, 0.5921, 0.7824], ["O", 0.9015, 0.8467, 0.4723], ["O", 0.0369, 0.9276, 0.5167], ["O", 0.2579, 0.4745, 0.8278], ["O", 0.9198, 0.8383, 0.9083], ["B", 0.1573, 0.0459, 0.6562], ["O", 0.6779, 0.4244, 0.7621], ["B", 0.1717, 0.0354, 0.4449]]}, "structure_after_r2scan": {"lattice_angstrom": [[11.115, 0.0, 0.0], [0.0, 11.115, 0.0], [0.0, 0.0, 35.56]], "sites_fractional": [["Ga", 0.0109, 0.9858, 0.3931], ["Ga", 0.2369, 0.2405, 0.3927], ["Ga", 0.9821, 0.4787, 0.3978], ["Ga", 0.2602, 0.762, 0.3809], ["Ga", 0.4568, 0.9763, 0.3959], ["Ga", 0.7547, 0.2607, 0.3871], ["Ga", 0.5195, 0.5107, 0.3873], ["Ga", 0.7496, 0.7708, 0.3789], ["P", 0.1162, 0.3727, 0.3557], ["As", 0.3763, 0.1294, 0.3531], ["P", 0.123, 0.8793, 0.3477], ["As", 0.3819, 0.6208, 0.3484], ["P", 0.629, 0.3769, 0.3485], ["As", 0.8826, 0.1224, 0.3549], ["P", 0.6097, 0.8896, 0.3517], ["As", 0.882, 0.6223, 0.353], ["Ga", 0.0047, 0.249, 0.3134], ["Ga", 0.2486, 0.0068, 0.3125], ["Ga", 0.0054, 0.7489, 0.3119], ["Ga", 0.242, 0.4964, 0.3139], ["Ga", 0.5046, 0.2493, 0.3125], ["Ga", 0.7455, 0.0045, 0.3137], ["Ga", 0.5062, 0.7513, 0.3115], ["Ga", 0.7493, 0.5037, 0.3119], ["P", 0.125, 0.125, 0.2735], ["As", 0.375, 0.375, 0.2735], ["P", 0.125, 0.625, 0.2735], ["As", 0.375, 0.875, 0.2735], ["P", 0.625, 0.125, 0.2735], ["As", 0.875, 0.375, 0.2735], ["P", 0.625, 0.625, 0.2735], ["As", 0.875, 0.875, 0.2735], ["Ga", 0.0044, 0.0, 0.2344], ["Ga", 0.2456, 0.25, 0.2344], ["Ga", 0.0044, 0.5, 0.2344], ["Ga", 0.2456, 0.75, 0.2344], ["Ga", 0.5044, 0.0, 0.2344], ["Ga", 0.7456, 0.25, 0.2344], ["Ga", 0.5044, 0.5, 0.2344], ["Ga", 0.7456, 0.75, 0.2344], ["P", 0.125, 0.375, 0.1954], ["As", 0.375, 0.125, 0.1954], ["P", 0.125, 0.875, 0.1954], ["As", 0.375, 0.625, 0.1954], ["P", 0.625, 0.375, 0.1954], ["As", 0.875, 0.125, 0.1954], ["P", 0.625, 0.875, 0.1954], ["As", 0.875, 0.625, 0.1954], ["Ga", 0.0044, 0.25, 0.1563], ["Ga", 0.2456, 0.0, 0.1563], ["Ga", 0.0044, 0.75, 0.1563], ["Ga", 0.2456, 0.5, 0.1563], ["Ga", 0.5044, 0.25, 0.1563], ["Ga", 0.7456, 0.0, 0.1563], ["Ga", 0.5044, 0.75, 0.1563], ["Ga", 0.7456, 0.5, 0.1563], ["P", 0.125, 0.125, 0.1172], ["As", 0.375, 0.375, 0.1172], ["P", 0.125, 0.625, 0.1172], ["As", 0.375, 0.875, 0.1172], ["P", 0.625, 0.125, 0.1172], ["As", 0.875, 0.375, 0.1172], ["P", 0.625, 0.625, 0.1172], ["As", 0.875, 0.875, 0.1172], ["Ga", 0.0078, 0.9958, 0.0773], ["Ga", 0.2505, 0.2432, 0.0798], ["Ga", 0.0086, 0.4999, 0.08], ["Ga", 0.2453, 0.7462, 0.0756], ["Ga", 0.506, 0.0039, 0.0769], ["Ga", 0.7451, 0.2443, 0.0786], ["Ga", 0.4996, 0.5067, 0.0783], ["Ga", 0.7416, 0.7529, 0.0789], ["P", 0.1339, 0.3727, 0.0434], ["As", 0.3701, 0.123, 0.0371], ["P", 0.126, 0.8731, 0.0354], ["As", 0.3748, 0.6225, 0.0337], ["P", 0.6233, 0.3778, 0.0428], ["As", 0.8697, 0.1129, 0.0383], ["P", 0.624, 0.8745, 0.0374], ["As", 0.8766, 0.6262, 0.0435], ["Ga", 0.9973, 0.2592, 0.0098], ["Ga", 0.2652, 0.9791, 0.9943], ["Ga", 0.9935, 0.7464, 0.0009], ["Ga", 0.2567, 0.4728, 0.9982], ["Ga", 0.4879, 0.2736, 0.0049], ["Ga", 0.7714, 0.9621, 0.9973], ["Ga", 0.484, 0.7761, 0.9959], ["Ga", 0.7595, 0.4894, 0.0074], ["O", 0.3463, 0.8656, 0.407], ["O", 0.2067, 0.1731, 0.6846], ["O", 0.9902, 0.3546, 0.6737], ["O", 0.587, 0.2007, 0.9705], ["Ta", 0.502, 0.2624, 0.6335], ["B", 0.0207, 0.8838, 0.4789], ["O", 0.2978, 0.3035, 0.4351], ["O", 0.8712, 0.8394, 0.9758], ["O", 0.3499, 0.6589, 0.5368], ["O", 0.0368, 0.1606, 0.8289], ["O", 0.6569, 0.1966, 0.4226], ["O", 0.2417, 0.0267, 0.635], ["Ta", 0.1541, 0.6667, 0.6331], ["Ta", 0.9482, 0.6447, 0.825], ["O", 0.389, 0.3768, 0.9728], ["O", 0.8381, 0.387, 0.4157], ["B", 0.4133, 0.3402, 0.4409], ["O", 0.8978, 0.3037, 0.8504], ["O", 0.4537, 0.4488, 0.4284], ["O", 0.8147, 0.034, 0.6237], ["O", 0.2535, 0.4083, 0.5719], ["O", 0.1642, 0.6639, 0.4092], ["Ta", 0.3808, 0.4122, 0.8206], ["O", 0.0507, 0.2174, 0.9642], ["B", 0.377, 0.7009, 0.5007], ["O", 0.0724, 0.5965, 0.8588], ["O", 0.9206, 0.0212, 0.7961], ["O", 0.0177, 0.6525, 0.9596], ["O", 0.5372, 0.895, 0.552], ["B", 0.7616, 0.9391, 0.6931], ["O", 0.4916, 0.4859, 0.8513], ["O", 0.1489, 0.4823, 0.9601], ["O", 0.6357, 0.6202, 0.4055], ["O", 0.9045, 0.8003, 0.545], ["O", 0.3189, 0.6525, 0.4708], ["B", 0.1299, 0.3347, 0.7772], ["B", 0.5209, 0.9591, 0.5841], ["O", 0.7316, 0.4003, 0.879], ["O", 0.8601, 0.5136, 0.8428], ["O", 0.9071, 0.1878, 0.7544], ["O", 0.8722, 0.4585, 0.744], ["O", 0.129, 0.3542, 0.6236], ["B", 0.4712, 0.8952, 0.5192], ["B", 0.0735, 0.4119, 0.6521], ["B", 0.4092, 0.3839, 0.9336], ["O", 0.955, 0.4615, 0.9338], ["O", 0.8251, 0.2844, 0.9355], ["B", 0.8919, 0.3755, 0.9517], ["B", 0.1084, 0.7245, 0.7632], ["O", 0.0473, 0.064, 0.6562], ["O", 0.1874, 0.6984, 0.7343], ["O", 0.0864, 0.6381, 0.5854], ["O", 0.3477, 0.3912, 0.7012], ["Ta", 0.148, 0.628, 0.4599], ["O", 0.6302, 0.1748, 0.8854], ["O", 0.4583, 0.7918, 0.4979], ["O", 0.5764, 0.1831, 0.7082], ["O", 0.8772, 0.8766, 0.4049], ["O", 0.2851, 0.744, 0.6787], ["B", 0.4961, 0.1042, 0.722], ["B", 0.6819, 0.662, 0.9518], ["O", 0.3164, 0.4139, 0.9104], ["O", 0.477, 0.0227, 0.4443], ["B", 0.9243, 0.8822, 0.8738], ["O", 0.7452, 0.7596, 0.4367], ["Ta", 0.9528, 0.936, 0.6356], ["O", 0.8839, 0.3795, 0.9912], ["O", 0.0384, 0.5056, 0.4448], ["O", 0.6383, 0.3458, 0.8128], ["B", 0.0993, 0.9282, 0.7414], ["B", 0.6984, 0.0686, 0.6232], ["O", 0.4788, 0.4313, 0.7764], ["B", 0.9578, 0.0822, 0.7645], ["O", 0.703, 0.5473, 0.9637], ["O", 0.77, 0.7184, 0.929], ["O", 0.7682, 0.268, 0.6976], ["O", 0.0529, 0.0411, 0.7429], ["O", 0.5229, 0.4121, 0.6626], ["O", 0.1446, 0.1075, 0.411], ["O", 0.1985, 0.2378, 0.9177], ["O", 0.8462, 0.7774, 0.6129], ["O", 0.0504, 0.3575, 0.8051], ["O", 0.3909, 0.1561, 0.7374], ["O", 0.4229, 0.2695, 0.843], ["Ta", 0.6973, 0.1737, 0.9342], ["O", 0.0032, 0.9456, 0.5823], ["B", 0.3631, 0.0331, 0.6277], ["B", 0.8688, 0.7792, 0.5787], ["B", 0.6121, 0.272, 0.449], ["O", 0.5178, 0.3628, 0.9174], ["O", 0.0984, 0.5314, 0.6602], ["B", 0.1515, 0.5026, 0.8579], ["O", 0.6635, 0.1619, 0.6479], ["O", 0.1467, 0.5475, 0.5131], ["O", 0.7469, 0.0247, 0.9492], ["O", 0.4208, 0.9989, 0.5074], ["O", 0.1831, 0.9027, 0.7136], ["B", 0.4012, 0.7004, 0.6902], ["Ta", 0.2719, 0.2635, 0.7234], ["O", 0.4737, 0.7821, 0.7061], ["O", 0.0702, 0.9617, 0.4472], ["O", 0.0757, 0.8129, 0.6453], ["O", 0.952, 0.9968, 0.8625], ["B", 0.2176, 0.7861, 0.7094], ["O", 0.4067, 0.962, 0.5994], ["B", 0.6013, 0.4219, 0.7851], ["O", 0.5019, 0.9821, 0.7235], ["B", 0.7671, 0.4313, 0.4451], ["O", 0.2666, 0.04, 0.4646], ["O", 0.8369, 0.631, 0.782], ["Ta", 0.9085, 0.3172, 0.7188], ["O", 0.6628, 0.8636, 0.6952], ["O", 0.0782, 0.7666, 0.4772], ["B", 0.5489, 0.8802, 0.7079], ["O", 0.5816, 0.7257, 0.9584], ["O", 0.4342, 0.1066, 0.6481], ["Ta", 0.2234, 0.5683, 0.5573], ["B", 0.437, 0.4635, 0.6833], ["B", 0.845, 0.8379, 0.4403], ["O", 0.9123, 0.7926, 0.8469], ["O", 0.7542, 0.0573, 0.7016], ["B", 0.8328, 0.406, 0.858], ["B", 0.7936, 0.5314, 0.765], ["B", 0.8511, 0.8023, 0.9376], ["O", 0.3736, 0.875, 0.977], ["O", 0.4266, 0.5836, 0.6882], ["B", 0.9671, 0.0569, 0.8299], ["O", 0.0658, 0.8411, 0.7663], ["O", 0.6842, 0.3651, 0.4634], ["O", 0.5543, 0.2739, 0.5883], ["O", 0.6183, 0.0109, 0.6011], ["O", 0.205, 0.0669, 0.9562], ["B", 0.692, 0.162, 0.6901], ["O", 0.8695, 0.8923, 0.6817], ["O", 0.3346, 0.3075, 0.625], ["B", 0.9956, 0.276, 0.8294], ["O", 0.7746, 0.553, 0.4539], ["O", 0.1327, 0.402, 0.8795], ["O", 0.4941, 0.2675, 0.4601], ["B", 0.2421, 0.3562, 0.6067], ["O", 0.0979, 0.3174, 0.7397], ["B", 0.3893, 0.0209, 0.47], ["B", 0.7135, 0.6367, 0.4344], ["B", 0.2109, 0.3508, 0.9049], ["O", 0.2972, 0.6298, 0.6111], ["Ta", 0.5804, 0.3335, 0.8666], ["B", 0.0417, 0.5355, 0.9523], ["B", 0.1506, 0.1714, 0.9474], ["B", 0.9886, 0.9025, 0.5467], ["O", 0.2534, 0.3216, 0.7797], ["O", 0.0739, 0.6398, 0.7871], ["O", 0.893, 0.869, 0.4726], ["O", 0.0411, 0.9394, 0.5153], ["O", 0.2438, 0.5068, 0.8325], ["O", 0.9161, 0.8631, 0.911], ["B", 0.1669, 0.0873, 0.6586], ["O", 0.6763, 0.497, 0.7659], ["B", 0.1702, 0.0383, 0.4426]]}, "definitions": "The barrier for holes is the channel's valence edge less the insulator's, and that for electrons is the insulator's conduction edge less the channel's. By our own rule, the glass's valence edge passes over one filled level for every 20 anions, which in oxides usually puts it 0.2 to 0.7 eV under the highest, and with nitrogen can put it further. Its conduction edge passes over up to as many empty levels that are spread over fewer than ten atoms.", "run_times": ["r²SCAN and HSE06 on the channel's crystal in our DFT code (8 atoms): 49 s on 16 vCPUs (AMD EPYC).", "melt, quench and vibrations of the glass with PET-MAD, 6 runs (119 atoms): 3,123 to 4,122 s each on 4 vCPUs (AMD EPYC).", "r²SCAN relaxation of the glass in our DFT code, 6 runs (119 atoms): 272 to 992 s each on 16 vCPUs (AMD EPYC, Intel Xeon).", "levels of the glass in our DFT code, once with HSE06 and twice with dielectric-dependent PBE0, 6 runs (119 atoms): 239 to 774 s each on 16 vCPUs (AMD EPYC, Intel Xeon).", "melt and quench of the insulator on the channel with PET-MAD, 10 runs (246 atoms): 1,328 to 1,884 s each on 16 vCPUs (AMD EPYC).", "r²SCAN relaxation of the stack in our DFT code, 10 runs (246 atoms): 226 to 815 s each on 16 vCPUs (AMD EPYC, Intel Xeon)."]}